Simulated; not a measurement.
{"film": "organosilicate glass (SiCOH) with one methyl group to three Si", "guest": "Hf", "charge": "+1", "method": "Plane-wave PAW DFT in our DFT code, at Γ, in fixed periodic cells with one added atom of the guest. Many starts were proposed by a learned potential, and r²SCAN found every structure here, with a cutoff of 330 eV, coarse grids and a held total spin. Energies are single points at those structures, with a free spin and the program's search for lower electronic states, in r²SCAN, r²SCAN+rVV10 and PBEsol at 570 eV, and in HSE06 and DD-PBE0 at 510 eV. (The cutoffs are smooth, and the program's warnings quote their upper ends, 10% higher.) Another method may prefer another site, spin or path than r²SCAN's. DD-PBE0 is PBE0 with 1/ε∞ of exact exchange, here 0.48. A full shell with a wide gap was tested for a magnetic state only in r²SCAN. There is no spin–orbit coupling, and no thermal or zero-point term. A cell's highest filled and lowest empty Kohn–Sham levels are given where they lie at the guest, shifted for its images, which can put them outside the gap.", "cells": "The film is modelled by 5 periodic cells, with no surface, which were chosen from 12 for a low energy and a wide gap. Each was built from chosen groups, with no dangling bond, by Wooten, Winer and Weaire's bond switching on our own rough springs, at a chosen 1.72 g/cm³, so its chemistry is assumed, and a deposited film has more defects. The learned potential PET-MAD-S 1.6 then relaxed each, with or without a brief anneal, and kept whichever of 60 or more local disturbances lowered it, and r²SCAN+rVV10 relaxed it to zero stress. This record uses 3 of them.", "check_against_measurements": "This film and charge haven't been checked. In the method's main check, which it missed, singly charged ions' barriers in SiO₂ and As₂Se₃ were about a quarter too low. Six looser comparisons were from 56% too low to 31% too high, and four disputed or doubtful measurements were missed by factors of 2 to 9.", "known_errors": "Cells' barriers scatter by a median 21% of their mean. A missed chain leaves a barrier too high, and a missed site too low. Searched twice as hard from another seed, 11 barriers under 2.8 eV moved by a mean of 7% (37% at worst). Higher ones are usually too high: 11 moved by a mean of 12% (39% at worst), mostly downwards. The RPA, at r²SCAN's structures, differed from 113 full shells' barriers by a mean of 4%, and VASP's r²SCAN from 14 barriers by 1%. In cells four times as large, 9 barriers at charge +1 moved by a mean of 1.4%, and 3 other saddles weren't found again. Real films have rarer and deeper traps, and other defects, than a few small cells do.", "film_alone": {"atoms_in_a_cell": {"Si": 30, "C": 10, "O": 55, "H": 30}, "density_g_per_cm3": 1.79, "r²SCAN_permittivity_at_Γ_as_a_median_of_three_cells": {"static": 3.27, "optical": 2.07}, "gap_at_Γ_eV": {"r²SCAN": 6.36, "r²SCAN+rVV10": 6.22, "PBEsol": 5.68, "HSE06": 7.25, "DD-PBE0": 10.12}}, "definitions": "A cell's barrier is the highest top on the lowest chain of hops found that takes the guest from its lowest site to a site at least 10 Å away, and counts from the lowest site. The search, in r²SCAN, pulled the guest from the low sites in many directions, ran elastic bands between some of them, converged the saddles that mattered, and relaxed to both sides of each. The other methods were run only at the first site and r²SCAN's one or two highest tops, so they can miss their own highest. It's that atom's own barrier, with no field and no other defect. The charge is the whole cell's, and the barrier has no correction for its images. The film's strain energy is that of its atoms as they stand, with the guest taken away, over the untouched film. Its lasting change compares the last site with the first, each emptied and relaxed. Two of the film's atoms count as bonded up to 0.33 Å over their covalent radii's sum, unless both are Si, Ge, B or P and they share two or more N, O or C neighbours. A bond is listed as broken or made only if their distance also changes by over 0.5 Å, and a metal's contacts with metals, Si or Ge aren't listed.", "this_charge's_mean_energy_over_the_stablest_at_mid-gap_eV": {"r²SCAN": 0.0, "HSE06": 0.0}, "mean_barrier_eV": {"r²SCAN": 3.41, "r²SCAN+rVV10": 3.36, "PBEsol": 3.35, "HSE06": 3.56, "DD-PBE0": 3.62}, "methods_spread_percent_of_r²SCAN's": 8, "methods_agree_on_the_cells'_order": false, "rates": {"about": "log₁₀ of the rate a second of such a move, from each method's mean barrier, with an assumed prefactor of 10¹³ a second, no field, and the film and the charge unchanged. An error of 0.2 eV is 1.5 powers of ten at 400 °C.", "100 °C": {"r²SCAN": -33.1, "r²SCAN+rVV10": -32.4, "PBEsol": -32.2, "HSE06": -35.1, "DD-PBE0": -35.9, "r²SCAN's_slowest_and_fastest_cells": [-36.1, -30.5]}, "400 °C": {"r²SCAN": -12.5, "r²SCAN+rVV10": -12.2, "PBEsol": -12.1, "HSE06": -13.7, "DD-PBE0": -14.1, "r²SCAN's_slowest_and_fastest_cells": [-14.2, -11.1]}}, "by_cell": {"cell 1": {"search": "3 paths that a learned potential proposed, 567 pulls (44 of them drawing together atoms of the film that had lost a bond) and 20 bands met 325 sites and 49 converged saddles, in 31,939 force calls, of which the last 4,959 gained little or nothing.", "barrier_eV": {"r²SCAN": 3.63, "r²SCAN+rVV10": 3.59, "PBEsol": 3.85, "HSE06": 3.82, "DD-PBE0": 3.66}, "r²SCAN": {"lowest_site": {"film's_bonds_changed": {"broken": {"Si–O": 2}}, "neighbours_Å": "O 1.89, O 1.92, O 2.25, O 2.36, Si 2.62", "guest's_Bader_charge_e": 2.34, "cell's_moment_μB": 1.0, "guest's_Hirshfeld_moment_μB": 0.29, "highest_filled_level": {"over_the_film's_valence_edge_eV": 2.12, "share_on_the_guest": 0.23}, "lowest_empty_level": {"over_the_film's_valence_edge_eV": 3.57, "share_on_the_guest": 0.32}, "film's_strain_energy_eV": 10.69, "atoms_within_3.6_Å_of_the_guest_xyz": "O 1.33 1.02 -0.87; O -1.33 1.35 0.27; O 1.43 -0.86 1.51; O 1.31 -1.84 -0.68; Si -1.30 -1.26 -1.88; Si 2.14 -2.14 0.69; Si -1.86 2.72 -0.45; Si 2.15 1.67 -2.09; Si 2.05 0.07 2.76; O -0.27 -2.30 -2.68"}, "highest_top": {"distance_from_the_lowest_site_Å": 2.2, "film's_bonds_changed_since_then": {"made": {"Si–O": 2}}, "neighbours_Å": "O 2.21, O 2.31", "guest's_Bader_charge_e": 0.98, "cell's_moment_μB": 1.0, "guest's_Hirshfeld_moment_μB": 0.8, "highest_filled_level": {"over_the_film's_valence_edge_eV": 2.69, "share_on_the_guest": 0.79}, "lowest_empty_level": {"over_the_film's_valence_edge_eV": 4.09, "share_on_the_guest": 0.75}, "film's_strain_energy_eV": 0.76, "atoms_within_3.6_Å_of_the_guest_xyz": "O 1.21 0.98 1.57; O 2.25 0.20 -0.51; Si 2.69 1.09 0.80; H -1.69 1.26 2.41; O -0.11 -0.58 -3.26; O -1.30 1.76 -2.50; H -2.24 -2.45 -0.19; O 2.46 -2.33 -0.56; Si 2.97 -1.04 -1.38; Si 0.62 1.77 2.96"}, "hops": [{"top_eV": 1.22, "neighbours_at_the_top_Å": "O 1.93, O 2.05, O 2.22, O 2.46, Si 2.56", "next_site_eV": 0.97, "neighbours_there_Å": "O 1.92, O 2.17, O 2.23, O 2.53, Si 2.56", "guest_moves_Å": 0.3, "film's_largest_move_Å": 2.2, "lesser_sites_passed": 2}, {"top_eV": 3.63, "neighbours_at_the_top_Å": "O 2.21, O 2.31", "next_site_eV": 3.3, "neighbours_there_Å": "O 2.31, O 2.43", "guest_moves_Å": 4.8, "film's_largest_move_Å": 2.5, "lesser_sites_passed": 5}, {"top_eV": 3.58, "neighbours_at_the_top_Å": "O 2.29, O 2.31, O 2.49, O 2.76", "next_site_eV": 3.23, "neighbours_there_Å": "O 2.37, O 2.41, O 2.41, O 2.45, H 2.46", "guest_moves_Å": 2.6, "film's_largest_move_Å": 0.6, "lesser_sites_passed": 1}, {"top_eV": 3.54, "neighbours_at_the_top_Å": "O 2.13, H 2.15, H 2.24, O 2.33, O 2.98", "next_site_eV": 2.05, "neighbours_there_Å": "O 1.86, O 2.25, H 2.32, O 2.36, H 2.49, Si 2.76", "guest_moves_Å": 3.5, "film's_largest_move_Å": 1.5, "lesser_sites_passed": 3}, {"top_eV": 2.77, "neighbours_at_the_top_Å": "O 1.87, O 2.27, O 2.41, Si 2.73, O 2.92", "next_site_eV": 2.48, "neighbours_there_Å": "O 1.90, O 2.26, O 2.27, O 2.48, Si 2.74", "guest_moves_Å": 1.8, "film's_largest_move_Å": 1.3}, {"top_eV": 3.51, "neighbours_at_the_top_Å": "O 1.89, O 2.20, O 2.25, O 2.26, O 2.74, Si 3.13", "next_site_eV": 1.51, "neighbours_there_Å": "O 1.91, O 1.92, O 2.38, O 2.39, O 2.44", "guest_moves_Å": 1.1, "film's_largest_move_Å": 1.9}], "film's_bonds_changed_at_the_end": {"broken": {"Si–O": 2}, "made": {"Si–O": 2, "Si–Si": 1}}, "lasting_change_in_the_film_eV": 0.0}}, "cell 2": {"search": "4 paths that a learned potential proposed, 613 pulls (120 of them drawing together atoms of the film that had lost a bond) and 23 bands met 443 sites and 38 converged saddles, in 34,001 force calls, of which the last 4,483 gained little or nothing.", "barrier_eV": {"r²SCAN": 3.38, "r²SCAN+rVV10": 3.31, "PBEsol": 3.12, "HSE06": 3.49, "DD-PBE0": 3.77}, "r²SCAN": {"lowest_site": {"film's_bonds_changed": {"broken": {"Si–O": 1}}, "neighbours_Å": "O 1.90, O 2.26, O 2.29, O 2.39, O 2.68, Si 2.74", "guest's_Bader_charge_e": 1.96, "cell's_moment_μB": 1.0, "guest's_Hirshfeld_moment_μB": 0.73, "highest_filled_level": {"over_the_film's_valence_edge_eV": 2.93, "share_on_the_guest": 0.65}, "lowest_empty_level": {"over_the_film's_valence_edge_eV": 4.86, "share_on_the_guest": 0.5}, "film's_strain_energy_eV": 7.41, "atoms_within_3.6_Å_of_the_guest_xyz": "O -0.45 1.79 0.46; O -1.60 -1.54 0.44; O 1.53 0.27 -1.69; O 1.18 -1.95 -0.73; O -1.42 -1.00 -2.05; Si 0.39 -0.51 2.66; Si -2.58 -1.33 -0.92; Si 2.43 -1.14 -1.48; Si -1.14 -2.73 1.61; Si 1.15 1.23 -3.02; O -0.48 -1.93 2.84; Si -0.56 3.16 1.33"}, "highest_top": {"distance_from_the_lowest_site_Å": 3.8, "film's_bonds_changed_since_then": {"broken": {"Si–O": 1}, "made": {"Si–O": 1}}, "neighbours_Å": "O 2.04, O 2.09, O 2.17, O 2.19, O 2.33", "guest's_Bader_charge_e": 2.09, "cell's_moment_μB": 1.0, "guest's_Hirshfeld_moment_μB": 0.73, "highest_filled_level": {"over_the_film's_valence_edge_eV": 2.97, "share_on_the_guest": 0.48}, "lowest_empty_level": {"over_the_film's_valence_edge_eV": 4.15, "share_on_the_guest": 0.63}, "film's_strain_energy_eV": 9.69, "atoms_within_3.6_Å_of_the_guest_xyz": "O 0.15 -0.84 -1.85; O 1.84 0.74 -0.65; O 0.66 -0.23 2.06; O -0.49 1.45 -1.56; O -1.62 -0.85 1.45; Si 1.11 1.42 -2.25; Si -0.57 -1.16 2.69; Si 0.45 -2.35 -2.39; Si 1.97 0.43 2.92"}, "hops": [{"top_eV": 3.24, "top_is": "the highest point of a pull or a band, as no saddle converged", "neighbours_at_the_top_Å": "O 1.94, O 1.95, O 2.05, O 2.23, O 2.27, O 2.38", "next_site_eV": 0.61, "neighbours_there_Å": "O 1.91, O 2.01, O 2.25, O 2.27, O 2.69", "guest_moves_Å": 3.5, "film's_largest_move_Å": 1.7, "lesser_sites_passed": 5}, {"top_eV": 3.38, "top_is": "the highest point of a pull or a band, as no saddle converged", "neighbours_at_the_top_Å": "O 2.04, O 2.09, O 2.17, O 2.19, O 2.33", "next_site_eV": 0.3, "neighbours_there_Å": "O 1.90, O 2.13, O 2.14, O 2.20, O 2.66", "guest_moves_Å": 1.0, "film's_largest_move_Å": 3.0, "lesser_sites_passed": 2}, {"top_eV": 3.19, "neighbours_at_the_top_Å": "O 1.76, O 2.15, O 2.20, O 2.27, O 2.27, O 2.56, O 2.67", "next_site_eV": 0.9, "neighbours_there_Å": "O 1.92, O 2.10, O 2.25, O 2.27, O 2.28, O 2.36", "guest_moves_Å": 2.8, "film's_largest_move_Å": 1.8, "lesser_sites_passed": 6}, {"top_eV": 2.65, "top_is": "the highest point of a pull or a band, as no saddle converged", "neighbours_at_the_top_Å": "O 1.93, O 2.00, O 2.28, O 2.31, O 2.35, O 2.83", "next_site_eV": 0.87, "neighbours_there_Å": "O 1.93, O 1.94, O 2.21, O 2.26, O 2.87", "guest_moves_Å": 1.3, "film's_largest_move_Å": 2.6}, {"top_eV": 2.38, "neighbours_at_the_top_Å": "O 1.97, O 1.97, O 2.15, O 2.33", "next_site_eV": 0.85, "neighbours_there_Å": "O 1.95, O 2.28, O 2.32, O 2.35, Si 2.73", "guest_moves_Å": 2.5, "film's_largest_move_Å": 2.3, "lesser_sites_passed": 3}, {"top_eV": 3.25, "top_is": "the highest point of a pull or a band, as no saddle converged", "neighbours_at_the_top_Å": "O 2.16, O 2.18, O 2.38, O 2.40, O 2.57, Si 2.57", "next_site_eV": 2.1, "neighbours_there_Å": "O 1.90, O 2.25, H 2.39, C 2.44, Si 2.44, H 2.46", "guest_moves_Å": 1.8, "film's_largest_move_Å": 2.5, "lesser_sites_passed": 4}], "film's_bonds_changed_at_the_end": {"broken": {"Si–O": 1}, "made": {"Si–O": 1}}, "lasting_change_in_the_film_eV": 0.0}}, "cell 3": {"search": "7 paths that a learned potential proposed, 392 pulls (81 of them drawing together atoms of the film that had lost a bond) and 15 bands met 239 sites and 43 converged saddles, in 20,161 force calls, of which the last 7,594 gained little or nothing.", "barrier_eV": {"r²SCAN": 3.22, "r²SCAN+rVV10": 3.19, "PBEsol": 3.07, "HSE06": 3.36, "DD-PBE0": 3.43}, "r²SCAN": {"lowest_site": {"film's_bonds_changed": {"broken": {"Si–O": 2}}, "neighbours_Å": "O 1.92, O 1.94, O 2.09, O 2.14, O 2.25", "guest's_Bader_charge_e": 2.61, "cell's_moment_μB": 1.0, "guest's_Hirshfeld_moment_μB": 0.2, "highest_filled_level": {"over_the_film's_valence_edge_eV": 2.35, "share_on_the_guest": 0.13}, "lowest_empty_level": {"over_the_film's_valence_edge_eV": 3.92, "share_on_the_guest": 0.28}, "film's_strain_energy_eV": 11.76, "atoms_within_3.6_Å_of_the_guest_xyz": "O -1.47 -0.99 0.75; O 0.97 -1.00 -1.34; O 0.38 2.04 0.27; O -0.83 1.01 -1.69; O 1.56 -0.42 1.56; Si -1.16 2.47 -0.69; O 0.27 -2.68 1.61; Si -1.34 -2.43 1.48; Si 1.63 -0.66 -2.80; Si 2.95 0.54 1.46; Si -1.06 0.35 -3.22; Si 1.55 -1.98 2.32; O 3.42 0.37 -0.05; H -1.69 -1.89 -2.44; Si 1.58 3.10 0.79"}, "highest_top": {"distance_from_the_lowest_site_Å": 4.9, "film's_bonds_changed_since_then": {"broken": {"Si–O": 1}, "made": {"Si–Si": 1, "Si–O": 1}}, "neighbours_Å": "O 1.77, H 1.98, O 2.23, O 2.27, O 2.31, O 2.60", "cell's_moment_μB": 1.0, "guest's_Hirshfeld_moment_μB": 0.54, "highest_filled_level": {"over_the_film's_valence_edge_eV": 3.24, "share_on_the_guest": 0.39}, "lowest_empty_level": {"over_the_film's_valence_edge_eV": 4.68, "share_on_the_guest": 0.31}, "film's_strain_energy_eV": 10.7, "atoms_within_3.6_Å_of_the_guest_xyz": "O 0.13 -1.74 -0.33; H 0.19 -0.22 1.96; O 2.18 0.43 -0.11; O 0.02 0.05 -2.27; O -2.11 0.94 -0.02; C -0.98 -0.24 2.21; O 0.89 2.11 1.23; H -1.31 -1.27 2.10; Si -2.21 1.02 1.66; Si 0.84 -1.42 -2.59; Si 2.41 1.80 0.78; O -0.82 3.15 -0.41; Si -2.15 2.34 -0.97; O 2.34 -1.36 -1.97; H -0.82 -0.06 3.27; Si -0.39 3.15 1.16; Si 3.26 -0.52 -0.98; O -1.59 2.49 2.01; Si -1.15 0.64 -3.33; O -1.92 1.79 -2.45"}, "hops": [{"top_eV": 2.22, "neighbours_at_the_top_Å": "O 1.96, O 2.10, O 2.21, O 2.32, O 2.43, Si 2.57", "next_site_eV": 1.17, "neighbours_there_Å": "O 1.94, O 2.27, O 2.28, O 2.33, H 2.50, Si 2.51", "guest_moves_Å": 1.7, "film's_largest_move_Å": 2.8, "lesser_sites_passed": 4}, {"top_eV": 3.22, "neighbours_at_the_top_Å": "O 1.77, H 1.98, O 2.23, O 2.27, O 2.31, O 2.60", "next_site_eV": 0.77, "neighbours_there_Å": "O 1.91, O 1.94, O 2.30, O 2.45, O 2.99", "guest_moves_Å": 4.6, "film's_largest_move_Å": 5.1, "lesser_sites_passed": 11}, {"top_eV": 2.94, "top_is": "the highest point of a pull or a band, as no saddle converged", "neighbours_at_the_top_Å": "O 1.79, O 2.20, O 2.30, O 2.43, O 2.61", "next_site_eV": 0.2, "neighbours_there_Å": "O 1.88, O 1.90, O 2.20, O 2.49", "guest_moves_Å": 3.4, "film's_largest_move_Å": 3.4, "lesser_sites_passed": 3}, {"top_eV": 2.91, "top_is": "the highest point of a pull or a band, as no saddle converged", "neighbours_at_the_top_Å": "O 1.89, O 1.93, H 2.50, H 2.50, O 2.88", "next_site_eV": 0.2, "neighbours_there_Å": "O 1.88, O 1.90, O 2.20, O 2.48", "guest_moves_Å": 0.1, "film's_largest_move_Å": 1.8}, {"top_eV": 3.19, "top_is": "the highest point of a pull or a band, as no saddle converged", "neighbours_at_the_top_Å": "O 1.75, H 2.27, O 2.29, O 2.34, O 2.54, O 2.76", "next_site_eV": 1.77, "neighbours_there_Å": "O 1.76, O 2.19, O 2.29, O 2.48, O 2.73", "guest_moves_Å": 5.0, "film's_largest_move_Å": 5.5, "lesser_sites_passed": 5}, {"top_eV": 2.83, "neighbours_at_the_top_Å": "O 1.75, O 2.16, O 2.23, O 2.57", "next_site_eV": 2.68, "neighbours_there_Å": "O 1.75, O 2.16, H 2.22, O 2.31, O 2.73", "guest_moves_Å": 2.6, "film's_largest_move_Å": 3.1, "lesser_sites_passed": 1}], "film's_bonds_changed_at_the_end": {"broken": {"Si–O": 3}, "made": {"Si–O": 3, "Si–Si": 1}}, "lasting_change_in_the_film_eV": 7.16}}}, "doubts": ["Some of these results are doubtful; see the notes after them."], "notes_on_the_results": {"doubts": ["The highest top in cell 2 is the highest point of a pull or a band, as no saddle converged, so it's rough.", "In the single step over the highest top in cell 2, one of the film's atoms moves 2.8 Å, and the guest only 0.4 Å. That may be what frees the guest, or a lower chain may avoid it.", "In cell 3 the guest leaves the film damaged, so a lower way probably exists, which may be a collective one."]}, "run_times": ["further relaxations at one charge, in r²SCAN at the searches' cutoff, in our DFT code, 3 runs (126 atoms): 148 to 169 s each on one H100.", "a stretch of the search for hops, in r²SCAN at the searches' cutoff, in our DFT code, 9 runs (126 atoms): 601 to 4,243 s each on one H100.", "searches for saddles and their ends with a learned potential, and not DFT, 6 runs (126 atoms): 790 to 887 s each on one shared H100.", "saddles from proposed paths, in r²SCAN at the searches' cutoff, in our DFT code, 3 runs (126 atoms): 219 to 330 s each on one H100.", "single points in r²SCAN, with the search for lower states, in our DFT code, 10 runs (125 to 126 atoms): 82 to 1,495 s each on 8 vCPUs (AMD EPYC 9755).", "single points in r²SCAN, then r²SCAN+rVV10, then PBEsol, with the search for lower states, in our DFT code, 9 runs (126 atoms): 251 to 1,079 s each on 8 vCPUs (AMD EPYC 9755).", "single points in HSE06, then DD-PBE0, with the search for lower states, in our DFT code, 9 runs (126 atoms): 30 to 68 s each on one H100.", "relaxations of the film with the guest taken out, in r²SCAN at the searches' cutoff, in our DFT code, 3 runs (125 atoms): 322 to 715 s each on 4 vCPUs (AMD EPYC 9755).", "bands that could complete a lower chain, in r²SCAN at the searches' cutoff, in our DFT code (126 atoms): 268 s on one H100."]}